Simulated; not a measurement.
{"formula": "MgAu2", "space_group": "Cmcm", "property": "relaxed structure and formation energy", "method": {"name": "r²SCAN", "program": "dft", "known_error": "On alloys and other crystals with few anions or none in our tests, it missed measured formation enthalpies by 0.05 eV per atom and volumes by 1.5% on average. Its competing phases and elements may have used any of our builds. Put on one zero, their energies agreed within 0.13 meV per atom in nine of ten, but about one magnetic run in fifty ended in another state."}, "notes": ["The values with spin–orbit coupling rest on a further run, with no atom moved. All the others leave it out.", "The hull is built from a list of measured and predicted phases of these elements, in the same method. Most of those were relaxed by a learned potential and then loosely by DFT, which in a few left the potential's cell as it was.", "In our tests the cohesive energies of 22 transition metals missed by 0.4 eV per atom on average, and a compound carries its elements' errors in proportion.", "The states at the Fermi level are averaged over about 0.1 eV.", "A label such as Au1 counts that element's sites, in the structure's order.", "The formation energy is relative to hcp Mg and fcc Au."], "structure": {"cell": {"a": 3.898, "b": 12.835, "c": 4.171}, "sites": [["Mg", "4c", 0, 0.094, 0.25], ["Au", "4c", 0, 0.4255, 0.25], ["Au", "4c", 0, 0.7533, 0.25]], "relaxed_in": "r²SCAN", "before_relaxation": {"source": "a calculated one from the Materials Project", "space_group": "Cmcm", "cell": {"a": 3.89, "b": 12.766, "c": 4.204}, "sites": [["Mg", "4c", 0, 0.0939, 0.25], ["Au", "4c", 0, 0.4257, 0.25], ["Au", "4c", 0, 0.753, 0.25]]}}, "values": {"formation_energy_eV_per_atom": -0.473, "energy_above_hull_meV_per_atom": 4, "cohesive_energy_eV_per_atom": 3.33, "band_gap_eV": 0.0, "states_at_fermi_level_per_eV_per_atom": 0.25, "unenhanced_sommerfeld_coefficient_mJ_per_K2_per_mol_of_atoms": 0.59, "density_g_per_cm3": 13.31, "volume_Å3_per_atom": 17.39, "magnetic_order": "none", "formation_energy_with_spin_orbit_eV_per_atom": -0.483, "band_gap_with_spin_orbit_eV": 0.0, "states_at_fermi_level_with_spin_orbit_per_eV_per_atom": 0.25, "dimensions_of_bonding": 3, "is_polar": false, "nearest_neighbours_Å": {"Mg–Au": 2.82, "Au–Au": 2.83}, "neighbours": {"Mg": "10 Au at 2.82 to 2.91 Å and 2 Mg at 3.19 Å [cuboctahedron]", "Au1": "6 Au (2 at 2.83, 2 at 2.95 and 2 at 3.10 Å) and 6 Mg (4 at 2.87 and 2 at 2.91 Å) [cuboctahedron]", "Au2": "4 Mg (2 at 2.82 and 2 at 2.86 Å) and 8 Au (4 at 2.86, 2 at 2.95 and 2 at 3.10 Å) [cuboctahedron]"}, "lowest_mixture_of_other_formulas": [{"formula": "Mg2Au3", "space_group": "I4/mmm", "share_of_atoms": 0.556, "formation_energy_eV_per_atom": -0.533, "structure_is_from": "Alexandria"}, {"formula": "MgAu3", "space_group": "Cmcm", "share_of_atoms": 0.444, "formation_energy_eV_per_atom": -0.408, "structure_is_from": "the Materials Project"}], "energy_above_that_mixture_meV_per_atom": 4}, "notes_on_the_results": {"notes": ["DFT reaches this structure both by itself and after a learned potential has taken the relaxation's first steps. No distortion of lower symmetry was looked for, except any that an order of spins or orbitals brings, so the crystal may be unstable against one.", "Another structure of this formula, one built by analogy with a form of Au₂Be, in space group I4/mmm, lies 4 meV per atom above the crystal, which counts as a tie, and has nearly the same volume.", "No lower state came from starting with parallel spins."]}, "run_times": {"relaxation_and_ground_state": ["The learned potential PET-MAD, first guess at the structure, which DFT may not use (6 atoms): 10 s on 4 vCPUs (AMD EPYC).", "r²SCAN single point, 4 runs (6 atoms): from 7 s (288 k-points, light settings) to 15 s (120 k-points, spin-polarised) on 4 vCPUs, summing to 41 s.", "r²SCAN single point, 2 runs (6 atoms): 6 s (864 k-points) and 7 s (288 k-points, spin-polarised, light settings) on 16 vCPUs (AMD EPYC).", "r²SCAN relaxation, 2 runs (6 atoms): 10 s (200 k-points, 4 steps) and 20 s (400 k-points, 7 steps) on 4 vCPUs (AMD EPYC).", "r²SCAN relaxation (6 atoms, 864 k-points, 5 steps): 11 s on 16 vCPUs (AMD EPYC).", "r²SCAN single point with band energies (6 atoms, 400 k-points, bands at 351 k-points): 12 s on 4 vCPUs (AMD EPYC 9R45).", "r²SCAN single point with density of states (6 atoms, 300 k-points, 2,400-point k-mesh for the density of states): 9 s on 16 vCPUs (Intel Xeon).", "r²SCAN+SOC single point with density of states (6 atoms, 300 k-points, 2,400-point k-mesh for the density of states): 21 s on 16 vCPUs (Intel Xeon).", "Together these used 21 vCPU-minutes."]}}